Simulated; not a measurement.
{"film": "amorphous In–Ga–Zn oxide (In:Ga:Zn = 1:2:1)", "defect": "one or two trapped holes", "series": "Trapped holes in amorphous In–Ga–Zn oxide (In:Ga:Zn = 1:2:1), from site to site", "method": "Plane-wave PAW DFT in our DFT code, at the one k-point (¼, ¼, ¼) and at the film's own fixed lattice. r²SCAN found the structures, with the middle of a smooth cutoff at 330 eV in the searches and then at 540 eV. HSE06, DD-PBE0 and HISS are single points at those structures, at 510 eV. DD-PBE0 has 1/ε∞ = 0.287 of exact exchange, by the film's calculated ε∞, and HISS is a double range-separated hybrid. An even number of electrons was relaxed without spin, and then tested for a lower magnetic state in r²SCAN, but not in the hybrids. \"HSE06, relaxed\" is no single point, but has each structure converged again in HSE06. At each charge DFT relaxed starting structures about the site. Where a first round of those gave a form of the wanted sort, with an even number of electrons, a learned potential proposed more. The lowest form of that sort was taken, which needn't be the lowest in the cell. Where hops were searched, it then settled, step by step, into any lower minimum that it reaches with its charge kept, either over less than 0.2 eV or, if that minimum is no hop away, by a way no higher than its lowest hop. The film wasn't annealed about it. No atom comes or goes, and charge 0 is the perfect film. At +2 two O are bonded, as a peroxide. The first starts lay within about 3.5 Å of the chosen O, and were followed wherever they relaxed to. At +1 one hole is trapped, within 4.2 Å of the chosen O, and may lie on other atoms. A single hole counts as trapped if two atoms have at least 0.45 of its spin in r²SCAN, by Hirshfeld's moments. r²SCAN tends to spread a hole, and to distort the film too little about it. It may find none where a hybrid would, and the hybrids' single points may bind one too weakly. That, or a missed form, would make the correlation energy U too low. So a hole was also relaxed in HSE06 directly, with the metals pushed back from one O near the defect, and the spin set there. It began from r²SCAN's lowest minimum, or from the form with no hole, and r²SCAN's starts may include its result. In \"HSE06, relaxed\", levels and comparisons between sites take the lower of the two forms, unless that hole went over 4.2 Å away. Where it's over 0.1 eV the lower, those comparisons leave out the other methods' values that involve this charge, as a film's means always do. They leave out those values in every method where HSE06's hole didn't stay at the defect, and r²SCAN's lies over 0.2 eV above one that spread or went elsewhere. A formation energy has the Fermi level at the same method's conduction edge and has Kumagai and Oba's correction for a charge's images. A level (q/q′) is the Fermi level at which those charges' lowest forms tie. Unless they say otherwise, levels are counted from the same method's conduction edge in the perfect cell, with its atoms at rest, so a positive one is in the band. The valence edge is that cell's highest filled level, and a level under it means that the holes would rather be in the band. Two charges' forms may lie at different places, and what is calculated from both then includes the energy of that move. The edges are from a 2×2×2 mesh through Γ. Electrons that spread over more than a quarter of the atoms are the band's, and give no value. Atoms' charges and spins, lengths and harmonic wavenumbers are r²SCAN's, the last with all but the defect's own atoms held. A free energy adds the ideal gases, those atoms' modes and an O₂'s spin states, less the chosen O's three modes for each O of the film that those atoms include or replace, and no other change in the film's vibrations or edges. To see whether the glass itself had relaxed, each of r²SCAN's forms was undone and relaxed, which can miss a gain. A form one hop away wasn't, and may include one. It's the end of a hop that was recorded, and others may end lower. In, Ga and Zn count as bonded to O, F or N within 2.65, 2.35 and 2.5 Å, and to Cl within 0.35 more. Two anions are bonded within 2.1 Å, or 2.3 with Cl. A metal's count of O leaves out an added O₂. Its bond to O is broken or made if it passes that length by 0.15 Å on both sides. Coordinates are in Å from the middle of the defect's anions, or from the O that has most of a lone hole, as are a form's distances to the chosen site and to other forms. The film's change leaves out any atom that is added or taken out, with its bonds.", "film's_making": "The film is modelled by 8 cubic, periodic and stoichiometric cells of 171 atoms, with no surface and no hydrogen of their own. A learned potential cooled each from a melt, at 10 K/ps from 1,900 to 700 K, at no pressure. r²SCAN relaxed the cells to zero pressure, though a cube keeps a shear stress of about 1 GPa, and aged them: it put a vacancy (neutral, and +2) or a proton at each O, or a hydride beside each metal atom, relaxed, undid that and relaxed again, and kept any form that was over 0.04 eV lower with no O–O or metal–metal bond. A wider search can still find lower ones. A sputtered or ALD film isn't made so, and its structure may differ.", "known_errors": "At 30 sites of ten such defects in three compositions, r²SCAN's search was repeated with up to twice the starts and other random shakes. Of their 55 forms, 51 kept their energy within 0.05 eV. The other four differed by 0.3 to 0.5 eV (20 to 35% of r²SCAN's mean gap), two each way, so a search can miss a lower form. In cells four times as large, relaxed again in r²SCAN at the lower cutoff and with no new search, 55 formation energies moved by 0.13 eV, and 39 levels by 0.12 (root mean squares; both about 9% of that gap). Those of charged added O, of two holes and of two trapped electrons moved by up to 0.5. One lone hole spread further there. At the same structures, 16 r²SCAN levels differed in VASP by 0.04 eV, and 47 formation energies by 0.08 (root mean squares; 3 and 6% of that gap). From each method's conduction edge, 27 two-electron levels of added O, and of N, F or Cl in an O's place, lay on average 0.60 eV higher in r²SCAN than in the RPA with G₀W₀'s edge, and 0.42 higher in HSE06 (20 and 14% of G₀W₀'s gap). DD-PBE0's and HISS's differed from the RPA's by 2 and 4% of it (root mean squares).", "lab_check": "No energy or level of this defect in an amorphous film was compared with a measurement, so those and their trends with composition are unchecked. We found no sound measured energy of a peroxide of In, Ga or Zn. In crystals, the enthalpies of making Li₂O₂, SrO₂ and BaO₂ from their metals' oxides and O₂ were compared with measured ones, at 298 K and with r²SCAN's harmonic modes. HSE06's were too high by 0.29 eV for each added O (a root mean square; 49% of their size), which misses our bar of 0.2 eV, DD-PBE0's by 49%, HISS's by 41% and r²SCAN's by 27%. HSE06's changes between metals were off by 17% of the measured changes, within our bar of 50%. In crystalline β-Ga₂O₃ a spin resonance is put down to a hole that traps itself on one O, though that is disputed. r²SCAN's search found none there, which is a miss. HSE06's direct relaxation was added after that, and so doesn't count, but traps one, with its level 0.14 eV (3% of the gap) over the valence edge. HSE06's gap of amorphous InGaZnO₄ is 21% under measured ones, and DD-PBE0's and HISS's are 8 to 9% over.", "cell": {"atoms": "In18 Ga36 Zn18 O99", "side_Å": 12.97, "film's_density_g/cm³": 5.66}, "site": "cell 4, site 93, an O that was chosen for having the largest share of its cell's highest filled level in r²SCAN", "that_O_in_the_perfect_film": {"its_metals_(and_how_many_O_each_has)": "Ga at 1.92 Å (5 O), Zn at 1.92 Å (4 O), Zn at 1.95 Å (4 O), In at 2.41 Å (6 O)", "Bader_charge_e": -1.31, "electron's_potential_energy_over_the_mean_at_O_eV": 0.83, "atoms_within_3.5_Å_of_it_xyz": "O 0.00 0.00 0.00; Ga -0.74 1.43 1.04; Zn 1.71 0.75 -0.46; Zn -1.02 -1.57 -0.55; In 0.69 -1.02 2.07; O 1.13 2.19 0.82; O -0.92 0.28 2.50; O 2.49 -0.75 0.79; O -0.46 -2.47 1.07; Ga -1.84 1.11 -1.79; O -2.19 1.80 -0.14; O -2.28 -0.68 -1.72; O -0.27 1.00 -2.75"}, "cell's_gap_eV": {"r²SCAN": 1.41, "HSE06": 2.56, "DD-PBE0": 3.64, "HISS": 3.5, "HSE06, relaxed": 2.61}, "calculated_static_permittivity_in_the_correction": 12.2, "charges": [{"charge": "+2", "starting_structures": "45, of which 2 shared their charge with a band, or had no bond to hold it", "it_is": "a peroxide ion", "bonds": ["O–O at 1.467 Å"], "its_anions": [{"atom": "O", "its_metals_(and_how_many_O_each_has)": "Ga at 1.86 Å (4 O), In at 2.19 Å (5 O)", "Bader_charge_e": -0.72}, {"atom": "O", "its_metals_(and_how_many_O_each_has)": "Ga at 1.90 Å (4 O), In at 2.40 Å (6 O)", "Bader_charge_e": -0.66}], "from_the_chosen_site_Å": 4.1, "film's_change": {"furthest_move": "Ga by 0.99 Å", "move_over_0.5_Å": "2 Ga, 2 Zn and 3 O", "bonds_broken": "3 Ga–O and 2 Zn–O", "bonds_made": "1 Ga–O and 1 Zn–O"}, "atoms_within_3.5_Å_xyz": "O 0.17 0.50 0.50; O -0.17 -0.50 -0.50; Ga -2.07 -0.57 -0.49; Ga 0.66 -0.34 2.09; In 0.43 2.61 -0.05; In 1.52 -1.72 -1.70; O -0.26 2.07 -1.97; O 0.20 -2.11 1.95; O -2.90 0.76 0.40; O 2.94 -0.44 -0.77; O 2.42 -0.42 2.34; O -2.47 -0.94 -2.25", "its_own_atoms'_wavenumbers_cm⁻¹": [902, 611, 512, 298, 235, 182], "formation_energy_eV": {"r²SCAN": 2.32, "HSE06": 2.71, "DD-PBE0": 3.63, "HISS": 3.65, "HSE06, relaxed": 2.77}, "of_which_the_images'_correction_in_r²SCAN_eV": 0.49}, {"charge": "+1", "starting_structures": "11", "atoms_with_at_least_0.1_of_the_hole's_spin": [{"atom": "O", "its_metals_(and_how_many_O_each_has)": "Ga at 1.87 Å (5 O), In at 2.11 Å (6 O)", "Bader_charge_e": -0.85, "spin": 0.71}, {"atom": "O", "its_metals_(and_how_many_O_each_has)": "Ga at 1.81 Å (4 O), In at 2.10 Å (5 O), Ga at 2.12 Å (5 O)", "Bader_charge_e": -1.17, "spin": 0.21, "from_the_first_Å": 2.27}], "from_the_chosen_site_Å": 3.39, "film's_change": {"furthest_move": "Ga by 0.98 Å", "move_over_0.5_Å": "1 Ga, 2 O and 2 Zn", "bonds_broken": "2 Ga–O and 2 Zn–O", "bonds_made": "1 In–O, 2 Ga–O and 1 Zn–O"}, "atoms_within_3.5_Å_xyz": "O 0.00 0.00 0.00; Ga -1.66 0.80 0.28; In 1.74 -0.51 -1.08; O -0.14 1.84 1.32; O -2.27 0.48 -1.50; O 0.39 -0.83 2.73; Ga 0.73 0.99 2.67; O 0.62 -2.00 -2.06; O -2.75 -0.74 0.88; O 2.46 -1.82 0.54; O 1.01 0.65 -2.95; O 3.12 0.84 -0.14; O -1.89 -2.71 -0.53; Ga -2.89 -1.25 -1.22", "formation_energy_eV": {"r²SCAN": 1.28, "HSE06": 1.63, "DD-PBE0": 2.08, "HISS": 2.13, "HSE06, relaxed": 1.66}, "of_which_the_images'_correction_in_r²SCAN_eV": 0.12, "the_hole_as_it_relaxed_in_HSE06_directly,_with_that_method's_lengths_and_spins": {"atoms_with_at_least_0.1_of_the_hole's_spin": [{"atom": "O", "its_metals_(and_how_many_O_each_has)": "Ga at 1.89 Å (5 O), In at 2.12 Å (6 O)", "spin": 0.78}, {"atom": "O", "its_metals_(and_how_many_O_each_has)": "Ga at 1.81 Å (4 O), Ga at 2.09 Å (5 O), In at 2.09 Å (5 O)", "spin": 0.15, "from_the_first_Å": 2.28}], "from_the_chosen_site_Å": 3.35, "from_the_other_charges'_forms_Å": {"+2": 1.5}, "film's_change": {"furthest_move": "Ga by 0.98 Å", "move_over_0.5_Å": "1 Ga, 2 Zn and 2 O", "bonds_broken": "2 Ga–O and 2 Zn–O", "bonds_made": "1 In–O, 2 Ga–O and 1 Zn–O"}, "formation_energy_eV": {"HSE06, relaxed": 1.66}}}], "between_the_charges'_forms_in_r²SCAN_Å": {"+2 and +1": 1.5}, "levels_from_the_conduction_edge_eV": {"(+2/0)": {"r²SCAN": -1.16, "HSE06": -1.35, "DD-PBE0": -1.82, "HISS": -1.82, "HSE06, relaxed": -1.38}, "(+2/+1)": {"r²SCAN": -1.04, "HSE06": -1.08, "DD-PBE0": -1.55, "HISS": -1.52, "HSE06, relaxed": -1.11}, "(+1/0)": {"r²SCAN": -1.28, "HSE06": -1.63, "DD-PBE0": -2.08, "HISS": -2.13, "HSE06, relaxed": -1.66}}, "those_levels_over_the_valence_edge_eV": {"(+2/0)": {"r²SCAN": 0.25, "HSE06": 1.21, "DD-PBE0": 1.82, "HISS": 1.67, "HSE06, relaxed": 1.22}, "(+2/+1)": {"r²SCAN": 0.36, "HSE06": 1.48, "DD-PBE0": 2.09, "HISS": 1.98, "HSE06, relaxed": 1.5}, "(+1/0)": {"r²SCAN": 0.13, "HSE06": 0.94, "DD-PBE0": 1.55, "HISS": 1.36, "HSE06, relaxed": 0.94}}, "correlation_energy_U,_the_second_electron's_level_less_the_first's_eV": {"r²SCAN": -0.23, "HSE06": -0.55, "DD-PBE0": -0.54, "HISS": -0.62, "HSE06, relaxed": -0.56}, "notes": ["At charge +1, the film doesn't go back once the defect is undone, but in r²SCAN stays 0.32 eV over where it began."], "note_on_the_runs": "A run of rough relaxations has up to four, with the time of all and the steps of the longest.", "run_times": ["rough r²SCAN relaxations of a search, in our DFT code, 31 runs (171 atoms): 147 to 1,838 s each on 4 vCPUs (AMD EPYC, Intel Xeon).", "relaxations with a learned potential, and not DFT (171 atoms): 8 s on one shared H100.", "r²SCAN relaxation and single point, in our DFT code, 4 runs (171 atoms): 309 to 1,328 s each on 8 vCPUs (AMD EPYC, Intel Xeon).", "single points in HSE06, DD-PBE0, HISS, with the search for lower states, in our DFT code, 2 runs (171 atoms): 43 to 106 s each on one H100.", "HSE06 relaxation and single point, in our DFT code, 3 runs (171 atoms): 28 to 56 s each on one H100.", "r²SCAN force constants by finite differences, in our DFT code, 2 runs (171 atoms): 641 to 1,205 s each on 8 vCPUs (Intel Xeon).", "r²SCAN relaxation and single point, in our DFT code (171 atoms): 13 s on one H200.", "rough r²SCAN relaxations of a search, in our DFT code (171 atoms): 12 s on one H200.", "single points in HSE06, DD-PBE0, HISS, with the search for lower states, in our DFT code (171 atoms): 73 s on one H200.", "HSE06 relaxation and single point, in our DFT code (171 atoms): 22 s on one H200.", "single points in r²SCAN, HSE06, DD-PBE0, HISS, with the search for lower states, in our DFT code (171 atoms): 143 s on one H200.", "single points in HSE06, with the search for lower states, in our DFT code (171 atoms): 35 s on one H200."]}